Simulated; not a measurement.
{"formula": "Y5Ga3", "space_group": "C2/m", "property": "surface energy and work function", "of": {"face": "(1 1 0)", "terminations": ["Y, with Y at 0.14 Å and Y at 0.61 Å beneath it as cut", "Y2Ga2, with Y at 1.72 Å beneath it as cut"]}, "method": {"name": "r²SCAN on a slab", "program": "dft", "known_error": "In our r²SCAN tests on four faces of Fe and Ni, work functions were 0.25 to 1.0 eV too low, and Fe's mean surface energy matched measurement; other magnets' are untested."}, "notes": ["Those differ slightly, which adds to the error of any difference between the runs, and can by itself fail a check.", "The slab was started in the crystal's magnetic order, and no other was tried at the face.", "The surface stress is rough: in our test on one face of a metal, it went from 0.8 to 1.9 N/m with the mesh and the thickness.", "The cut breaks 19.5 Y–Y (3.55 to 3.94 Å) and 14.2 Y–Ga (3.02 to 3.28 Å) bonds per nm², for the two new faces together.", "The slab's two sides differ, so its energy and stress are their means, and any pair of numbers is in the order of the terminations.", "The slab is bare and stoichiometric. A learned potential (PET-OMat) chose its cut and starting positions, from which r²SCAN relaxed it, with its middle held. A reconstruction may have been missed, and no other thickness was tried."], "caution": "The crystal's structure or ground state is in some doubt; see the notes after the results.", "values": {"mean_surface_energy_J_per_m2": 1.17, "work_function_eV": [3.06, 3.33], "mean_tensile_surface_stress_averaged_over_directions_N_per_m": 0.6, "outer_atoms_move_out_from_slab_middle_A": [{"Y": -0.23}, {"Y": -0.05, "Ga": -0.16}]}, "structure": {"cell": {"a": 8.623, "b": 14.749, "c": 6.603, "beta": 91.55}, "sites": [["Y", "4g", 0, 0.1445, 0], ["Y", "4h", 0, 0.1866, 0.5], ["Y", "4i", 0.2691, 0, 0.2824], ["Y", "8j", 0.1288, 0.3787, 0.228], ["Ga", "4i", 0.0886, 0, 0.6834], ["Ga", "8j", 0.1991, 0.2981, 0.7918]], "relaxed_in": "r²SCAN", "starting_structure": "a calculated one from the Materials Cloud three-dimensional crystals database, as copied in the data set Massive Atomic Diversity", "slab": {"atoms": 32, "thickness_A": 14.9, "surface_cell": {"a": 6.6, "b": 8.54, "gamma": 89.2}}}, "ground_state": {"method": "r²SCAN", "program": "dft", "energy_above_hull_meV_per_atom": 16, "magnetic_order": "ferromagnetic", "kind_of_order_is_decided_in_this_method": false}, "notes_on_the_results": {"notes": ["The remaining notes are on the crystal's structure and ground state.", "Another structure of this formula, a measured one (COD 1528255) in space group P4/ncc, lies 6 meV per atom below the crystal.", "The magnetic order is undecided, since a rougher run with opposed spins, which are slight within the atomic spheres, ended near or below parallel spins and wasn't followed up. DFT often gives a metal weak moments that the real one lacks, so this one's may not be real."]}, "run_times": {"this_property": ["The learned potential PET-OMat, first guess at the structure, which DFT may not use (16 atoms): 8 s on 4 vCPUs (AMD EPYC).", "The learned potential PET-OMat, screening and relaxations of candidate slabs, 3 runs (at most 96 atoms): from 79 s (1 face) to 5.9 min (15 faces) on 16 vCPUs, summing to 9.2 min.", "r²SCAN relaxation in a fixed cell, 3 runs (spin-polarised, cell with vacuum, 6 steps): from 6.4 min (32 atoms, 30 k-points) to 12 min (48 atoms, 20 k-points) on 16 vCPUs (AMD EPYC), summing to 26 min.", "r²SCAN single point (48 atoms, 42 k-points, spin-polarised, cell with vacuum): 11 min on 32 vCPUs (AMD EPYC).", "r²SCAN single point, 2 runs (32 atoms, 63 k-points, spin-polarised, cell with vacuum): 8.8 to 8.9 min each on 16 vCPUs (AMD EPYC).", "r²SCAN single point, 5 runs (16 atoms, spin-polarised): from 14 min (567 k-points) to 30 min (588 k-points) on 16 vCPUs (AMD EPYC), summing to 1.7 h.", "Together these used 48 vCPU-hours.", "These runs were for 3 cuts of its faces together."]}}